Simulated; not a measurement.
{"formula": "BaMgTe2O7", "space_group": "Ama2", "property": "piezoelectric response", "method": {"name": "r²SCAN, from the Berry phases and stresses of strained cells, the Born charges and the vibrations at Γ, at 0 K", "program": "dft", "known_error": "In our tests of r²SCAN on three crystals like wurtzite, d₃₃ was 2 to 20% from the measured one, and a soft crystal's coefficients, or those whose electrons' and atoms' parts largely cancel, can be much further off."}, "notes": ["The coefficients are the independent ones of one domain, in Voigt's notation, with x along a and y in the plane of a and b. e is for a held strain, and d for a free crystal.", "The values leave out spin–orbit coupling.", "The remaining notes are on the crystal's structure and ground state.", "The gap in r²SCAN is typically 20 to 30% too narrow, by our tests."], "values": {"largest_longitudinal_e_C_per_m2": 0.86, "largest_longitudinal_d_pC_per_N": 4.1, "largest_shear_d_pC_per_N": 4.7, "size_of_hydrostatic_d_pC_per_N": 1.4, "largest_longitudinal_g_mV_m_per_N": 23.9, "largest_thickness_coupling_k2_percent": 1.8, "largest_shear_thickness_coupling_k2_percent": 1.2, "largest_clamped_film_e31f_C_per_m2": 0.47, "largest_harvesting_figure_GPa": 1.3, "e_C_per_m2": {"e15": 0.19, "e24": -0.12, "e31": -0.28, "e32": -0.06, "e33": 0.86}, "d_pC_per_N": {"d15": 3.3, "d24": -4.3, "d31": -1.9, "d32": -0.8, "d33": 4.1}, "elastic_constants_GPa": {"C11": 234, "C12": 53.2, "C13": 54.0, "C22": 95.3, "C23": 29.7, "C33": 242, "C44": 27.5, "C55": 57.6, "C66": 34.5}}, "structure": {"cell": {"a": 5.579, "b": 15.279, "c": 7.324}, "sites": [["Ba", "4b", 0.25, 0.2088, 0], ["Mg", "4b", 0.25, 0.1175, 0.4856], ["Te", "4b", 0.25, 0.4221, 0.7383], ["Te", "4b", 0.25, 0.4263, 0.2553], ["O", "4a", 0, 0, 0.125], ["O", "4b", 0.25, 0.364, 0.4975], ["O", "4b", 0.25, 0.4857, 0.9641], ["O", "8c", 0.0057, 0.1439, 0.6879], ["O", "8c", 0.0061, 0.3444, 0.8089]], "relaxed_in": "r²SCAN", "starting_structure": "a measured one from the Crystallography Open Database"}, "ground_state": {"method": "r²SCAN", "program": "dft", "energy_above_hull_meV_per_atom": 0, "magnetic_order": "none"}, "notes_on_the_results": {"notes": ["The longitudinal e is largest in size along c, at +0.86 C/m². Of that, +0.04 comes from the electrons with the atoms held, and +0.82 from the atoms' shifts, to which the vibration at 418 cm⁻¹ (60% O and 35% Mg, by kinetic energy) gives +0.44.", "A plate's most nearly longitudinal thickness vibration has a coupling k² of up to 1.8%, with the plate's normal along c. Along it, the static permittivity with the cell held is 18.9, and the stiffness against stretching is 242 GPa. A shear thickness vibration's k² is up to 1.2%, with the normal along (x, y, z) = (0.77, 0.00, 0.64). Its motion is along (x, y, z) = (−0.61, 0.00, 0.79), with an e of 0.39 C/m² in size and a stiffness at zero field of 90.4 GPa. The static permittivity along that normal is 15.6.", "In a film that its substrate holds in the plane, the transverse coefficient e₃₁,f, which is the charge on its faces for a stretch in the plane, is up to 0.47 C/m² in size, with the film's normal along c. With that normal, e₃₁,f is −0.47 C/m² for a stretch along (x, y, z) = (1.00, 0.00, 0.00), against −0.16 for one across that. Of the −0.47, +0.05 comes from the electrons with the atoms held, and −0.52 from the atoms' shifts. The harvesting figure e₃₁,f²/ε is up to 1.3 GPa, with the normal along c, where the film's relative permittivity is 19.3.", "In size, the largest longitudinal d is 4.1 pC/N, along c. The largest voltage coefficient g of a plate with electrodes on its faces, which is d over the free crystal's permittivity, both along its normal, is 23.9 mV m/N, along c. The largest shear coefficient of any cut is 4.7 pC/N in size, with the field along (x, y, z) = (0.00, 0.50, 0.86), and the shear in a plane that contains the field. The hydrostatic coefficient, which is the polarisation that an equal pressure on all sides gives, is 1.4 pC/N in size. For a field along the polar axis, in whichever sense gives the larger result, the least of the three principal strain coefficients is −1.9 pC/N."]}, "run_times": {"this_property": ["r²SCAN DFPT Γ-point phonons, permittivity and Born charges with their ground state (22 atoms, 48 k-points, further k-points of its own for the field's response): 2.4 min on 16 vCPUs (AMD EPYC).", "r²SCAN single point with Berry-phase polarisation, 4 runs (22 atoms, 80 k-points): 2.3 to 2.8 min each on 4 vCPUs (AMD EPYC), summing to 11 min.", "r²SCAN single point with Berry-phase polarisation, 3 runs (22 atoms, 80 k-points): 38 to 47 s each on 16 vCPUs (AMD EPYC), summing to 2.1 min.", "Together these used 1.9 vCPU-hours."]}}